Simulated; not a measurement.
{"formula": "Rb3AcSb2Se6", "space_group": "C2/m", "property": "electric field gradients and quadrupole couplings", "method": {"name": "r²SCAN+rVV10", "program": "dft", "known_error": "In our tests on 74 crystals, 83 quadrupole couplings of various elements lay typically 10% from the measured ones, and within 25% four times in five, though small ones can be far off."}, "notes": ["The gradients are for atoms at rest. Vzz is the tensor's principal value of largest size. A coupling is the size of eQVzz/h, for the isotope's tabulated quadrupole moment Q (Stone, IAEA, INDC(NDS)-0833, 2021). A site's number counts its element's sites in the structure's order.", "Spin–orbit coupling is left out, which can move the gradients at and beside Sb. In our tests it moved some heavy elements' by next to nothing, and Bi's in Bi₂Se₃ by over half.", "We haven't compared a gradient at Ac with measurement, so the known error doesn't cover it.", "The remaining notes are on the crystal's structure and ground state.", "The gap in r²SCAN+rVV10 is typically 20 to 30% too narrow, by our tests."], "values": {"sites": {"Rb1": {"Vzz_1e21_V_per_m2": -5.49, "asymmetry": 0.08, "isotope": "87Rb", "quadrupole_coupling_size_MHz": 17.7, "highest_NQR_line_MHz": 8.87}, "Rb2": {"Vzz_1e21_V_per_m2": -4.86, "asymmetry": 0.1, "isotope": "87Rb", "quadrupole_coupling_size_MHz": 15.7, "highest_NQR_line_MHz": 7.85}, "Ac": {"Vzz_1e21_V_per_m2": 15.4, "asymmetry": 0.05}, "Sb": {"Vzz_1e21_V_per_m2": -1.28, "asymmetry": 0.02, "Vzz_axis": "at 56° to its shortest bond (to Se)", "isotope": "121Sb", "quadrupole_coupling_size_MHz": 16.8, "highest_NQR_line_MHz": 5.04}, "Se1": {"Vzz_1e21_V_per_m2": -17.3, "asymmetry": 0.25}, "Se2": {"Vzz_1e21_V_per_m2": -17.4, "asymmetry": 0.22}}}, "structure": {"cell": {"a": 7.508, "b": 13.006, "c": 8.325, "beta": 107.57}, "sites": [["Rb", "2a", 0, 0, 0], ["Rb", "4g", 0, 0.3366, 0], ["Ac", "2d", 0, 0.5, 0.5], ["Sb", "4h", 0, 0.1671, 0.5], ["Se", "4i", 0.2162, 0, 0.7026], ["Se", "8j", 0.244, 0.3242, 0.7038]], "relaxed_in": "r²SCAN+rVV10", "starting_structure": "a calculated one from the Alexandria database"}, "ground_state": {"method": "r²SCAN+rVV10", "program": "dft", "energy_above_hull_meV_per_atom": 38, "magnetic_order": "none"}, "notes_on_the_results": {"notes": ["By Löwdin's projections, Sb's p orbital along the axis of Vzz holds 0.79 electrons, and the two across it 0.77 each on average. These counts move charge from anions to cations, so they compare only between sites with like neighbours, and to about 0.03 electron. In our tests an imbalance of under 0.2 electron followed the gradient poorly."]}, "run_times": {"this_property": ["r²SCAN+rVV10 single point with electric field gradients (12 atoms, 100 k-points): 25 s on 16 vCPUs (Intel Xeon).", "r²SCAN+rVV10 single point (12 atoms, 100 k-points): 25 s on 16 vCPUs (Intel Xeon).", "Together these used 13 vCPU-minutes."]}}